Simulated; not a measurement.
{"material": "amorphous W₇₈Ca₂₂", "nominal_atomic_percent": {"Ca": 22.0, "W": 78.0}, "how_its_cells_were_made": "The learned potential PET-MAD-S 1.6 cooled 6 melts of about 100 atoms (starting temperature 3000 to 3400 K) at 33 to 38 K/ps, with its pressure corrected to DFT's, to 45% of their starting temperature, and then to 300 K in a few ps. VASP, in r²SCAN at one k-point, without spin, then relaxed each glass's atoms and volume at 0 K. So fast a quench leaves more disorder than a real glass has, and the composition may really crystallise or unmix.", "caution": "Some of these results are doubtful; see the notes after them.", "cell": "Number 5 of 6. One cell's values scatter about the glass's.", "atoms_in_the_cell": {"Ca": 22, "W": 78}, "structure": {"method": "A learned potential's quench, relaxed in r²SCAN by VASP.", "cubic_cell_side_angstrom": 12.968, "positions_angstrom": {"Ca": [[4.32, 0.3, 6.15], [11.39, 2.07, 1.69], [1.61, 7.79, 6.04], [3.1, 3.63, 5.95], [5.73, 4.01, 3.04], [9.02, 11.1, 3.42], [4.56, 0.03, 2.47], [4.88, 6.58, 7.01], [11.72, 2.57, 5.24], [4.85, 9.82, 3.97], [12.45, 5.86, 2.51], [1.87, 3.12, 2.8], [8.16, 1.41, 2.36], [8.23, 0.78, 5.87], [7.99, 4.22, 7.08], [3.36, 6.59, 3.27], [9.02, 5.01, 1.88], [4.54, 10.14, 7.73], [10.61, 7.78, 4.67], [11.9, 5.62, 7.45], [7.64, 8.33, 6.26], [7.45, 8.0, 2.42]], "W": [[0.77, 3.23, 8.0], [1.39, 11.19, 6.02], [9.94, 4.09, 9.81], [0.67, 2.37, 12.6], [1.42, 9.88, 8.63], [11.37, 9.86, 11.86], [11.1, 10.39, 9.23], [2.64, 11.62, 0.09], [4.39, 8.36, 11.4], [11.18, 9.23, 1.65], [12.65, 8.37, 9.73], [4.75, 12.88, 9.56], [8.9, 11.52, 10.88], [1.21, 4.77, 0.01], [2.54, 0.52, 11.17], [8.73, 5.75, 11.67], [3.75, 5.68, 11.19], [8.73, 3.15, 12.35], [2.45, 6.97, 0.19], [3.47, 10.73, 10.66], [12.55, 12.92, 12.61], [6.33, 5.03, 12.57], [0.59, 11.34, 10.69], [0.98, 8.43, 2.04], [0.96, 6.27, 10.72], [0.34, 10.52, 0.8], [4.75, 2.59, 10.99], [11.06, 6.5, 10.45], [12.16, 12.1, 2.71], [4.59, 4.06, 8.8], [9.1, 8.63, 10.66], [12.57, 7.48, 12.77], [1.51, 9.09, 11.77], [11.14, 2.22, 11.41], [9.95, 7.55, 0.14], [11.13, 12.76, 10.4], [11.5, 4.78, 12.47], [2.28, 12.35, 8.56], [8.3, 10.02, 8.68], [1.95, 10.9, 3.11], [1.24, 0.11, 4.29], [11.87, 12.26, 5.42], [12.29, 9.51, 6.82], [2.23, 5.27, 8.64], [3.28, 1.99, 0.24], [6.32, 10.79, 10.81], [6.15, 2.39, 0.14], [10.12, 10.58, 6.43], [9.78, 12.51, 8.08], [7.19, 12.47, 8.53], [9.26, 0.67, 12.47], [5.52, 10.19, 0.3], [11.35, 2.08, 8.43], [7.28, 12.06, 0.38], [7.05, 7.8, 12.22], [2.24, 3.49, 10.71], [6.09, 5.93, 9.97], [7.27, 3.57, 10.21], [10.41, 11.63, 0.68], [0.43, 1.22, 9.85], [3.95, 4.55, 0.51], [8.5, 6.6, 9.1], [3.07, 1.89, 8.65], [6.96, 0.74, 11.02], [1.34, 0.42, 1.52], [1.11, 1.08, 6.76], [10.36, 8.14, 8.07], [6.06, 1.87, 8.45], [2.84, 7.75, 9.41], [6.34, 8.44, 9.64], [8.94, 1.53, 9.59], [3.3, 9.33, 1.27], [12.74, 9.92, 3.96], [4.98, 7.15, 0.78], [8.58, 9.85, 0.13], [4.93, 12.79, 12.34], [12.61, 4.07, 10.24], [12.54, 12.2, 7.95]]}}, "density": {"method": "The volume that VASP's r²SCAN gave after the learned potential's quench.", "known_error": "Against 31 measured amorphous metals it was 3% high on average, and its root-mean-square error in a change was 9%.", "g_per_cm3": 11.6}, "resistivity": {"method": "Calculated by the Kubo–Greenwood formula, in r²SCAN without spin, by our plane-wave PAW DFT code, at 500 eV on a shifted 3×3×3 mesh. The formula's delta function is broadened to a half-width of 0.1 eV at 1/e of its height. The conductivity is averaged over the axes. The structure is VASP's relaxed one, with no thermal motion, so the temperature enters only by the Fermi function. Spin–orbit coupling, localisation beyond the cell, and a real sample's impurities, voids and surfaces are left out.", "known_error": "It narrowly missed our bar on 93 measured amorphous metals with under 40% of Mn, Fe and Co. It was about 10% low on average, and the root-mean-square error of the logarithm was 26% (32% among films), against 53% for one constant. By a split made afterwards, the 71 that are based on transition metals give 21% against 28%, with 83% of clearly different pairs in the right order, where our bar is 85%. All ten that measure over 300 µΩ cm came out at 0.4 to 0.7 of that. Only one of the 93 held nitrogen, and none was a boride or phosphide of an early transition metal.", "at_300_k_microohm_cm": 180.0, "at_other_broadenings_microohm_cm": {"0.05 eV": 192.0, "0.2 eV": 173.0, "0.4 eV": 170.0}, "notes_on_the_results": {"cautions": ["Among the checked alloys that were calculated at 100 to 200 µΩ cm, one constant did as well as this method (22%), so a small difference from another such alloy may not be real."]}}, "density_of_states": {"method": "Our sums over the same levels, in r²SCAN without spin, by our plane-wave PAW DFT code, each broadened by exp(−x²/s²) with s = 0.15 eV, and counting both spins.", "known_error": "It wasn't checked against measurements. A measured Sommerfeld coefficient is larger than the bare one, by the electrons' coupling to vibrations and spins.", "at_the_fermi_level_per_ev_and_atom": 0.75}, "notes_on_the_results": {"caution": ["Some or all of this alloy's cells have partly unmixed, into domains about as wide as a cell. So the values can depend on the cell's size, and needn't be a uniform glass's."]}, "run_times": ["r²SCAN ground state and Kubo–Greenwood sums in our DFT code (100 atoms): 446 s on 16 vCPUs (AMD EPYC)."]}